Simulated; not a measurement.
{"property": "hyperfine couplings of a paramagnetic defect, as ESR and ENDOR would see them", "host": "α-quartz SiO₂", "formula": "SiO2", "defect": "a vacancy of O next to a vacancy of O", "symbol": "v_O–v_O", "charge": 1, "spin_S": "1/2", "method": "Every coupling is calculated by DFT, and not measured, in the plane-wave PAW program VASP 6.6.1 (a patched build), with the tensors as in Szász, Hornos, Marsman and Gali (Phys. Rev. B 88, 075202). Each is under its method's name: the screened hybrid HSE06; DD-PBE0, an unscreened hybrid with a share of 1/ε∞ = 0.417 of exact exchange (with ε∞ from r²SCAN in our DFT code); the meta-GGA r²SCAN; or the GGA PBEsol. With less exact exchange a trapped carrier tends to spread further. The cell has 144 sites, on r²SCAN's lattice from our DFT code, with the Γ point alone, a cutoff of 400 eV and the PAW files O and Si_GW. The starting structure and the spin came from an earlier search over sites, shapes and spins, in r²SCAN and HSE06 in our DFT code. HSE06 relaxed it at that spin, aiming at forces under 0.05 eV/Å. Each method was then made self-consistent at that one structure and spin, from HSE06's orbitals. The contact term includes VASP's perturbative term for the core's polarisation at O, which VASP finds with a GGA's potential in every method. It leaves out the frozen core's polarisation at Si. The calculation is scalar-relativistic, with no spin–orbit coupling, and so has no g shift and no orbital term. It has no vibrations either. Nuclear spins, moments and abundances are from EasySpin's table, after Stone (IAEA INDC(NDS)-0658 and 0650).", "lab_check": "For nuclei other than transition-metal guests' own, the method passed its check against 73 measured couplings of 45 centres: HSE06's median error in a coupling's size was 7%, with 65 within 30%. DD-PBE0's was 7%, r²SCAN's 10% and PBEsol's 19%. HSE06's median error in 16 measured quadrupole couplings' sizes was 8%, and 58 of 71 centres had the point group of their source's model. Signs weren't checked, and many of the measured values were read from abstracts or from others' tables. Another 8 measured centres have no finished calculation.", "known_error": "In tests in HSE06 on a few centres, the largest coupling of the atom with the most spin changed by up to 7% in a cell twice as large (5 centres, in SiC, AlN, Si₃N₄ and HfO₂), by up to 3% with a higher cutoff and finer grids (9 centres), and by under 1% when relaxed further (10). In the first two of those tests, weaker couplings changed by up to 11% and 6%. All of those were at the Γ point. For five more centres in smaller cells of InGaZnO₄, In₂O₃ and ZnO, three of them at a mean-value point, the higher cutoff and finer grids changed none by over 4%. In narrower gaps the spin reaches further, and the errors are larger: for Se⁺ in Si, in PBEsol, 512 sites on a mesh changed the nearest Si's coupling by about 20%, and a weaker one by over a factor of two. Each PAW file was tested on a few small radicals or free ions, against all-electron X2C in PySCF in the same functional, with the coupling's operator by our own code. Each isotope below has VASP's error in a for the worst test with s-like spin, and for the worst with pure p or d spin, whose a comes from polarisation alone, where there was such a test. Those errors are percentages of the all-electron HSE06 value, and a positive one lies on the side away from zero. With p or d spin, much of r²SCAN's and PBEsol's difference from HSE06 in a is this error in the core's treatment, so b and the atoms' spins compare the functionals more fairly. The field gradients weren't tested in that way. Quadrupole couplings of B, Zn, Ga, Ge and In may be somewhat off. Searching 61 defects again, with three times the random moves, found a lower state at 7 of their 183 stable charges (4%).", "definitions": "Couplings are for H = S·A·I, with the state's whole spin S, and include the sign of the isotope's magnetic moment. The isotropic part a is the contact term. The axial part b is half of the dipolar principal value of largest size, so an axial tensor has a + 2b along its axis and a − b across it. At g = 2, 28.0 MHz splits a line by 1 mT. Vzz is the electric field gradient's principal value of largest size, and η is |Vxx − Vyy|/|Vzz|. In the methods other than HSE06, b and Vzz are from the principal values whose axes lie nearest to HSE06's. An atom's spin is the net spin, in electrons, of all the space that is nearer to it than to any other atom, so a vacancy's is shared among its neighbours. The parts by angular momentum are those within its PAW sphere, which misses much of a diffuse orbital and can take in some of a neighbour's. Places are in Å from the defect's middle. They and the axes are in the Cartesian frame of the primitive cell below. A small v is a vacancy.", "notes": ["In the search this charge was never the lowest, at any Fermi level in the gap, so it would be seen only out of equilibrium, as after light or irradiation."], "structure_in_HSE06": {"in_words": "One Si lies between the sites, with 4 O at 1.58 to 1.81 Å. A 2-fold site of O is empty, 3.02 Å from the Si. A 2-fold site of O is empty, 5.59 Å from the Si. A 4-fold site of Si is empty, 1.40 Å from the Si. Of the host's other atoms, these have drawn together: Si–Si from 3.06 to 2.41 Å. A host's atom between the sites, with an empty site beside it, has sometimes just swung aside, with its bonds whole.", "atoms_as_element_x_y_z_spin": ["Si -1.60 1.06 -1.60 0.00", "Si 1.08 -1.60 1.45 0.65", "Si 2.96 -2.02 2.88 0.12", "O -1.99 -0.46 -1.71 0.00", "O -1.97 1.69 -0.20 0.00", "O -0.07 1.27 -2.03 0.00", "O -2.52 2.04 -2.82 0.00"]}, "spin_on_all_atoms_by_element": {"HSE06": {"O": 0.22, "Si": 0.78}, "DD-PBE0": {"O": 0.21, "Si": 0.79}, "r²SCAN": {"O": 0.22, "Si": 0.78}, "PBEsol": {"O": 0.23, "Si": 0.77}}, "isotopes": {"²⁹Si": {"I": "1/2", "γ/2π_MHz/T": -8.465, "natural_abundance_percent": 4.6832, "tests_on_radicals": {"with s-like spin": {"all_electron_a_in_HSE06_MHz": -416, "VASP's_error_percent": {"HSE06": 1, "r²SCAN": -5, "PBEsol": 2}}, "with pure p spin": {"all_electron_a_in_HSE06_MHz": -145, "VASP's_error_percent": {"HSE06": 3, "r²SCAN": -15, "PBEsol": 8}}, "VASP's_error_in_b_in_HSE06_percent": -1}}, "¹⁷O": {"I": "5/2", "γ/2π_MHz/T": -5.774, "Q_barn": -0.0256, "natural_abundance_percent": 0.038, "tests_on_radicals": {"with s-like spin": {"all_electron_a_in_HSE06_MHz": -275, "VASP's_error_percent": {"HSE06": 3, "r²SCAN": 15, "PBEsol": 6}}, "with pure p spin": {"all_electron_a_in_HSE06_MHz": -58.8, "VASP's_error_percent": {"HSE06": 5, "r²SCAN": 69, "PBEsol": 19}}, "VASP's_error_in_b_in_HSE06_percent": 2}}}, "about_the_shells": "No symmetry was imposed on the runs. The approximate point group has those of the crystal's operations that keep the nearby atoms within 0.07 Å (0.2 Å in a flexible network, if its bonds match), and the main spins and their couplings within 15%, in HSE06 or on a mesh if one was run. Spins and tensors are averaged over it, since the supercell and its k-point often have less symmetry than the defect. Where they split like nuclei by more than that, the group found is too low. A shell is the nuclei of one element that lie about as far from the defect's middle and whose principal values match within about 5% of the largest, by symmetry or by chance. Its values are their mean, and its place, neighbours and axis are those of one of them. Only the defect's own atoms, those with the most spin and the most strongly coupled are given, and none that lies nearly as close to the defect's image in the next cell. The values are for one frozen structure, whose spin can be gathered on fewer atoms than ESR finds. A real centre that hops or tunnels between like distortions shows their average, and one on another of the host's sites may differ.", "approximate_point_group": "C1", "shells": [{"nucleus": "²⁹Si", "count": 1, "role": "the defect's own", "place_Å": "-1.60 1.06 -1.60", "from_the_nearest_atom_with_the_most_spin_Å": 4.85, "neighbours": "4 O at 1.58 to 1.81 Å", "spin_on_each_atom": {"HSE06": 0.0, "DD-PBE0": 0.0, "r²SCAN": 0.0, "PBEsol": 0.001}, "isotropic_a_MHz": {"HSE06": 0.1, "DD-PBE0": 0.08, "r²SCAN": 0.09, "PBEsol": 0.13}, "axial_b_MHz": {"HSE06": -0.17, "DD-PBE0": -0.17, "r²SCAN": -0.17, "PBEsol": -0.16}, "principal_values_in_HSE06_MHz": [0.27, 0.26, -0.24], "axis_of_b_in_HSE06": "0.61 -0.45 0.65"}, {"nucleus": "²⁹Si", "count": 1, "role": "the one with the most spin in HSE06", "place_Å": "1.08 -1.60 1.45", "neighbours": "2 O at 1.64 Å and 1 Si at 2.41 Å", "spin_on_each_atom": {"HSE06": 0.651, "DD-PBE0": 0.662, "r²SCAN": 0.648, "PBEsol": 0.627}, "spin_in_its_sphere_in_HSE06": {"s": 0.079, "p": 0.176, "d": 0.01}, "isotropic_a_MHz": {"HSE06": -710, "DD-PBE0": -736, "r²SCAN": -731, "PBEsol": -675}, "axial_b_MHz": {"HSE06": -64.4, "DD-PBE0": -66.0, "r²SCAN": -63.5, "PBEsol": -60.5}, "principal_values_in_HSE06_MHz": [-839, -649, -643], "axis_of_b_in_HSE06": "-0.11 0.93 -0.35"}, {"nucleus": "²⁹Si", "count": 1, "place_Å": "2.96 -2.02 2.88", "from_the_nearest_atom_with_the_most_spin_Å": 2.41, "neighbours": "3 O at 1.62 to 1.64 Å and 1 Si at 2.41 Å", "spin_on_each_atom": {"HSE06": 0.119, "DD-PBE0": 0.117, "r²SCAN": 0.116, "PBEsol": 0.12}, "spin_in_its_sphere_in_HSE06": {"s": 0.031, "p": 0.036, "d": 0.005}, "isotropic_a_MHz": {"HSE06": -286, "DD-PBE0": -282, "r²SCAN": -283, "PBEsol": -290}, "axial_b_MHz": {"HSE06": -13.7, "DD-PBE0": -13.9, "r²SCAN": -13.5, "PBEsol": -12.9}, "principal_values_in_HSE06_MHz": [-313, -273, -271], "axis_of_b_in_HSE06": "0.80 0.06 0.60"}, {"nucleus": "¹⁷O", "count": 1, "place_Å": "1.01 -2.54 0.10", "from_the_nearest_atom_with_the_most_spin_Å": 1.64, "neighbours": "2 Si at 1.61 to 1.64 Å", "spin_on_each_atom": {"HSE06": 0.053, "DD-PBE0": 0.052, "r²SCAN": 0.054, "PBEsol": 0.056}, "spin_in_its_sphere_in_HSE06": {"s": 0.006, "p": 0.032}, "isotropic_a_MHz": {"HSE06": -54.4, "DD-PBE0": -55.2, "r²SCAN": -59.1, "PBEsol": -52.9}, "core's_part_of_a_in_HSE06_MHz": 4.77, "axial_b_MHz": {"HSE06": -7.39, "DD-PBE0": -7.31, "r²SCAN": -7.64, "PBEsol": -7.43}, "principal_values_in_HSE06_MHz": [-69.2, -47.8, -46.2], "axis_of_b_in_HSE06": "-0.09 0.99 -0.14", "quadrupole_coupling_eQVzz/h_MHz": {"HSE06": -5.31, "DD-PBE0": -5.43, "r²SCAN": -5.07, "PBEsol": -5.02}, "η_in_HSE06": 0.21}, {"nucleus": "¹⁷O", "count": 1, "place_Å": "-0.24 -1.98 2.34", "from_the_nearest_atom_with_the_most_spin_Å": 1.64, "neighbours": "2 Si at 1.61 to 1.64 Å", "spin_on_each_atom": {"HSE06": 0.065, "DD-PBE0": 0.063, "r²SCAN": 0.067, "PBEsol": 0.069}, "spin_in_its_sphere_in_HSE06": {"s": 0.003, "p": 0.047}, "isotropic_a_MHz": {"HSE06": -20.1, "DD-PBE0": -22.5, "r²SCAN": -25.5, "PBEsol": -15.9}, "core's_part_of_a_in_HSE06_MHz": 8.34, "axial_b_MHz": {"HSE06": -10.7, "DD-PBE0": -10.5, "r²SCAN": -11.1, "PBEsol": -10.8}, "principal_values_in_HSE06_MHz": [-41.6, -10.1, -8.75], "axis_of_b_in_HSE06": "0.04 0.84 -0.54", "quadrupole_coupling_eQVzz/h_MHz": {"HSE06": -5.48, "DD-PBE0": -5.6, "r²SCAN": -5.23, "PBEsol": -5.17}, "η_in_HSE06": 0.23}, {"nucleus": "¹⁷O", "count": 1, "place_Å": "2.71 -3.36 3.78", "from_the_nearest_atom_with_the_most_spin_Å": 3.35, "neighbours": "2 Si at 1.61 to 1.64 Å", "spin_on_each_atom": {"HSE06": 0.028, "DD-PBE0": 0.027, "r²SCAN": 0.029, "PBEsol": 0.031}, "spin_in_its_sphere_in_HSE06": {"s": 0.003, "p": 0.019}, "isotropic_a_MHz": {"HSE06": -23.8, "DD-PBE0": -23.7, "r²SCAN": -26.0, "PBEsol": -24.3}, "core's_part_of_a_in_HSE06_MHz": 3.12, "axial_b_MHz": {"HSE06": -4.48, "DD-PBE0": -4.35, "r²SCAN": -4.73, "PBEsol": -4.63}, "principal_values_in_HSE06_MHz": [-32.7, -19.5, -19.1], "axis_of_b_in_HSE06": "0.48 -0.48 0.73", "quadrupole_coupling_eQVzz/h_MHz": {"HSE06": -5.1, "DD-PBE0": -5.2, "r²SCAN": -4.85, "PBEsol": -4.82}, "η_in_HSE06": 0.32}, {"nucleus": "²⁹Si", "count": 1, "place_Å": "1.79 -3.74 -0.64", "from_the_nearest_atom_with_the_most_spin_Å": 3.07, "neighbours": "4 O at 1.61 to 1.62 Å", "spin_on_each_atom": {"HSE06": 0.007, "DD-PBE0": 0.006, "r²SCAN": 0.007, "PBEsol": 0.008}, "spin_in_its_sphere_in_HSE06": {"s": 0.003, "p": 0.004, "d": 0.001}, "isotropic_a_MHz": {"HSE06": -23.5, "DD-PBE0": -21.8, "r²SCAN": -24.1, "PBEsol": -26.7}, "axial_b_MHz": {"HSE06": -1.78, "DD-PBE0": -1.72, "r²SCAN": -1.8, "PBEsol": -1.87}, "principal_values_in_HSE06_MHz": [-27.1, -21.8, -21.7], "axis_of_b_in_HSE06": "-0.58 0.49 0.64"}, {"nucleus": "¹⁷O", "count": 1, "place_Å": "4.37 -2.22 2.11", "from_the_nearest_atom_with_the_most_spin_Å": 3.41, "neighbours": "2 Si at 1.61 to 1.62 Å", "spin_on_each_atom": {"HSE06": 0.008, "DD-PBE0": 0.007, "r²SCAN": 0.007, "PBEsol": 0.009}, "spin_in_its_sphere_in_HSE06": {"s": 0.001, "p": 0.005}, "isotropic_a_MHz": {"HSE06": -11.9, "DD-PBE0": -11.4, "r²SCAN": -11.9, "PBEsol": -12.7}, "core's_part_of_a_in_HSE06_MHz": 0.72, "axial_b_MHz": {"HSE06": -1.5, "DD-PBE0": -1.44, "r²SCAN": -1.47, "PBEsol": -1.56}, "principal_values_in_HSE06_MHz": [-14.8, -10.5, -10.2], "axis_of_b_in_HSE06": "0.99 0.08 0.13", "quadrupole_coupling_eQVzz/h_MHz": {"HSE06": -5.41, "DD-PBE0": -5.51, "r²SCAN": -5.15, "PBEsol": -5.12}, "η_in_HSE06": 0.22}], "agreement_between_methods": {"about": "Each is against HSE06. The overlap is 1 − Σ|s − s′|/Σ(|s| + |s′|) over all atoms, and is 1 where their spins are the same. The counts and the mean are over the shells above that have a principal value of 5 MHz or more in HSE06, and the mean is of the changes' sizes, in the principal value whose axis lies nearest to that of HSE06's largest.", "DD-PBE0": {"overlap_of_the_atoms'_spins": 0.99, "shells_with_the_same_sign_of_a": "7 of 7", "same_strongest_shell": true, "mean_change_in_the_largest_principal_value_percent": 3}, "r²SCAN": {"overlap_of_the_atoms'_spins": 0.99, "shells_with_the_same_sign_of_a": "7 of 7", "same_strongest_shell": true, "mean_change_in_the_largest_principal_value_percent": 5}, "PBEsol": {"overlap_of_the_atoms'_spins": 0.98, "shells_with_the_same_sign_of_a": "7 of 7", "same_strongest_shell": true, "mean_change_in_the_largest_principal_value_percent": 6}}, "host_crystal": {"space_group": "P3_221", "primitive_cell_Å": ["4.9192 0.0000 0.0000", "-2.4596 4.2602 0.0000", "0.0000 0.0000 5.4160"], "supercell_matrix": [[-2, 1, 0], [-2, -3, 0], [2, 1, 2]], "nearest_image_Å": 13}, "run_times": ["a rough start in PBEsol or PBEsol+U, an HSE06 relaxation, and the couplings in HSE06 and then in the three other methods, in VASP (142 atoms): 3,197 s on 16 vCPUs (AMD EPYC)."]}